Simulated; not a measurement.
{"material": "amorphous SiO₂/largely crystalline HfO₂ with an oxide layer of 75% Nb and 25% La", "family": "dipole layers between amorphous silica and largely crystalline hafnia", "design": {"dopant": "Nb", "codopant": "La", "share": 25}, "added_cations_1e14_per_cm2": {"La": 1.81, "Nb": 5.44}, "method": "Learned potentials made this structure. NEP89 quenched the two films, and PET-MAD relaxed them, and then, with every mass set to 25 u, melted the middle of the stack at 5000 K, held it at 3200 K for 4.5 ps, cooled it to 1400 K in 9 ps and then to 100 K, and relaxed it. r²SCAN at 500 eV (PAW, Γ point, dipole correction) then relaxed it for up to 12 steps, towards 0.12 eV/Å. Atoms tagged 0 stayed where the potentials put them, and those tagged 2 moved as one body. The undoped stacks' and crystalline oxides' values were calculated beforehand in the DFT code, with the same PAW files. A threshold shift is the vacuum step of a blank, which is the same stack with a layer of HfO₂, less this stack's.", "check_against_measurements": "This method missed its check: for six elements, differences between mean shifts were 0.32 V off, where 0.25 was allowed and predicting no change gives 0.44. That supports a large change's direction, and not its size. The other quantities are unchecked. No measured shift was compared for Nb.", "limits": "There is no silicon channel, gate metal or fixed charge, and the layer was put at the interface by hand. The potentials have no explicit long-range electrostatics. PET-MAD's energies favour large dipoles more than r²SCAN's do, so it probably exaggerates differences between layers. The slab's free faces can set its gap. The melt's height is fixed by an assumed volume for each oxide, which the added thickness mostly repeats.", "note": "This is one small glass. Its step scatters from glass to glass by 0.6 to 1.2 V, depending on the layer, so only the mean of many is a prediction. A state's shares are as the DFT code divides it among the atoms, and another division would give other shares.", "zero_of_the_shifts": "The blank only adds HfO₂ to HfO₂, which should shift nothing, yet its vacuum step lies 0.26 ± 0.05 V from that of the stack with no layer, for an unknown cause. So the zero of these shifts is unsure by about that much, and those from the blank were mostly more negative than the measured ones. This layer's mean shift is negative from the blank and positive from the stack with no layer, so the calculation doesn't show which way it moves a threshold.", "threshold_shift_of_all_cells_V": {"mean": -0.256, "standard_error": 0.071, "cells": 127, "mean_from_the_stack_with_no_layer": 0.009}, "r2SCAN": {"vacuum_step_hafnia_less_silica_eV": -1.526, "slab_gap_eV": 3.38, "highest_filled_state_shares": {"O": 0.94, "Si": 0.0, "Hf": 0.06, "La": 0.0, "Nb": 0.0}, "lowest_empty_state_shares": {"O": 0.32, "Si": 0.0, "Hf": 0.07, "La": 0.01, "Nb": 0.6}, "threshold_shift_V": 0.436, "largest_force_left_eV_per_angstrom": 0.102, "dopants": {"La": {"effective_coordination_number": 5.05, "oxygen_bond_angstrom": 2.442, "share_of_its_oxygens_on_Si": 0.45, "share_of_its_oxygens_on_Hf": 0.18}, "Nb": {"effective_coordination_number": 4.94, "oxygen_bond_angstrom": 1.95, "share_of_its_oxygens_on_Si": 0.1, "share_of_its_oxygens_on_Hf": 0.72}}, "Si_O_Si_bridges": 45, "oxygens_on_one_Si": 6, "O_O_bonds": 0}, "structure_from_the_learned_potentials": {"cell_angstrom": [10.5, 10.5, 30.0], "elements": "O O O Si O O Si Si O O O O O O Si O O Si Si O O O Si O O Si Si Si Si O O O Si Si O O O O O O O O O Si O Si O O O O O O Si Si Si O Si O Si O Si O O Si O Si Si O O O O O O O Hf Hf O O O Hf O O O Hf O Hf Hf O O O O Hf O Hf O O Hf O Hf O Hf O O Hf O Hf O O O O O O Hf O O O O Hf Hf Hf O O O O O Hf O Hf O O O Hf Hf Hf O O Hf O Hf O O O O O La O Nb O La O O O O O Nb O O O O O O O Nb O Nb O O O Nb Nb", "tags": "01010100010011000111100111110000001010000111001100110011100000001111001121211112211112222111111121111222212212222111221122211112121121122122112111111111111111111111111111", "positions_angstrom": [[1.491, 1.993, 8.914], [1.843, 3.95, 10.42], [9.067, 2.102, 5.408], [4.919, 8.673, 11.938], [9.126, 8.83, 7.566], [8.137, 0.052, 16.267], [10.117, 4.784, 8.29], [3.852, 3.66, 6.577], [1.049, 8.034, 7.633], [4.946, 8.422, 10.338], [8.272, 7.332, 5.566], [5.706, 0.946, 8.135], [7.258, 2.181, 9.864], [0.222, 10.176, 9.166], [5.2, 6.271, 7.192], [8.322, 10.027, 5.371], [3.523, 3.583, 8.137], [0.739, 0.965, 10.022], [0.287, 3.656, 10.758], [0.022, 4.161, 12.295], [8.724, 8.955, 11.854], [2.605, 4.09, 5.665], [10.39, 8.672, 8.568], [10.19, 2.166, 10.542], [9.071, 6.352, 11.906], [7.301, 2.365, 11.49], [7.567, 10.045, 11.511], [9.024, 4.87, 12.586], [1.323, 4.971, 6.039], [8.034, 4.657, 5.762], [4.728, 7.453, 6.186], [4.507, 6.543, 8.639], [7.152, 0.854, 8.886], [3.943, 8.838, 6.482], [2.517, 7.52, 10.185], [4.949, 4.838, 6.487], [9.964, 4.721, 9.864], [9.481, 3.463, 7.586], [6.614, 1.457, 5.689], [8.233, 0.871, 7.667], [0.058, 4.29, 5.3], [7.383, 10.095, 9.882], [3.091, 9.142, 14.989], [3.84, 7.857, 9.295], [1.112, 4.947, 7.668], [1.286, 8.006, 6.02], [1.409, 0.498, 11.406], [3.921, 2.536, 10.408], [4.82, 10.1, 6.055], [6.773, 6.34, 7.453], [7.988, 3.786, 11.937], [10.0, 7.743, 9.837], [9.26, 3.594, 5.969], [5.319, 1.043, 6.545], [2.726, 2.991, 9.407], [3.299, 8.918, 12.26], [4.37, 2.984, 11.916], [9.29, 6.03, 7.65], [9.034, 8.709, 5.941], [0.013, 8.662, 5.292], [8.076, 6.075, 6.569], [2.578, 8.879, 5.632], [1.52, 6.485, 5.542], [8.101, 0.973, 6.044], [6.109, 9.741, 12.191], [2.317, 7.597, 11.818], [9.745, 7.755, 11.435], [0.738, 8.032, 12.122], [3.565, 8.89, 8.061], [4.25, 2.17, 6.149], [5.811, 2.26, 12.119], [8.038, 1.006, 12.053], [6.946, 5.421, 24.002], [4.5, 6.851, 16.878], [4.234, 5.658, 24.102], [3.35, 8.771, 20.245], [2.528, 4.092, 20.912], [1.681, 2.014, 18.466], [6.852, 5.231, 17.488], [4.35, 1.756, 24.141], [8.258, 0.307, 24.144], [9.828, 1.802, 14.692], [7.271, 4.162, 20.808], [8.504, 8.731, 20.159], [9.788, 1.588, 17.811], [7.015, 7.349, 23.315], [1.452, 3.614, 22.532], [5.312, 7.371, 24.534], [0.032, 3.538, 24.121], [2.462, 10.439, 17.164], [7.033, 0.029, 20.393], [0.2, 3.509, 18.112], [1.789, 10.376, 20.468], [0.959, 0.039, 18.692], [8.285, 1.528, 21.857], [7.016, 1.894, 18.606], [9.608, 9.129, 23.937], [2.54, 7.036, 21.116], [3.664, 5.515, 20.274], [5.007, 9.16, 17.492], [8.556, 1.591, 19.897], [8.074, 8.107, 24.708], [8.361, 6.231, 22.17], [9.224, 5.158, 23.695], [5.741, 2.005, 22.708], [2.937, 1.948, 16.873], [2.764, 2.165, 23.059], [4.944, 5.445, 22.287], [0.421, 1.87, 22.012], [2.38, 5.071, 23.538], [3.029, 0.047, 24.301], [8.533, 9.062, 22.226], [6.436, 3.927, 22.553], [8.996, 5.034, 14.165], [3.36, 9.5, 22.084], [7.288, 9.052, 18.453], [10.307, 6.818, 24.181], [4.223, 8.985, 23.771], [6.216, 7.284, 18.073], [8.121, 5.545, 15.906], [4.681, 3.706, 24.616], [5.542, 0.066, 24.261], [8.069, 3.345, 23.6], [7.109, 2.87, 15.918], [10.115, 7.599, 19.969], [8.903, 5.374, 20.367], [4.861, 1.424, 17.559], [9.435, 1.85, 23.478], [4.762, 7.361, 19.632], [0.256, 0.401, 24.088], [7.623, 6.834, 19.605], [5.947, 3.338, 17.499], [6.878, 0.165, 22.635], [0.59, 7.099, 18.144], [10.309, 9.08, 17.576], [2.927, 7.399, 23.997], [1.737, 0.269, 22.568], [4.243, 3.565, 16.433], [1.344, 6.876, 22.79], [5.848, 8.82, 22.368], [4.55, 4.625, 18.615], [0.039, 5.178, 22.0], [0.886, 8.845, 22.904], [2.093, 8.577, 18.657], [1.678, 3.859, 14.191], [5.334, 7.418, 12.866], [8.98, 8.783, 16.205], [3.192, 2.711, 12.962], [1.389, 10.453, 13.639], [9.648, 10.411, 19.784], [7.386, 7.546, 16.199], [4.808, 4.567, 12.174], [9.561, 3.328, 19.858], [9.351, 3.864, 16.67], [3.21, 8.63, 16.684], [2.026, 7.086, 16.545], [2.083, 1.706, 15.128], [6.249, 5.485, 14.618], [2.36, 5.829, 18.655], [10.278, 5.367, 18.798], [1.768, 4.0, 16.738], [4.534, 10.398, 19.802], [3.349, 5.316, 17.036], [9.67, 6.785, 16.624], [8.754, 1.893, 16.104], [3.405, 5.36, 14.948], [9.936, 9.058, 14.731], [2.768, 6.335, 12.659], [5.88, 0.078, 18.639], [4.747, 5.775, 13.61]]}, "structure_after_r2SCAN": {"cell_angstrom": [10.5, 10.5, 30.0], "elements": "O O O Si O O Si Si O O O O O O Si O O Si Si O O O Si O O Si Si Si Si O O O Si Si O O O O O O O O O Si O Si O O O O O O Si Si Si O Si O Si O Si O O Si O Si Si O O O O O O O Hf Hf O O O Hf O O O Hf O Hf Hf O O O O Hf O Hf O O Hf O Hf O Hf O O Hf O Hf O O O O O O Hf O O O O Hf Hf Hf O O O O O Hf O Hf O O O Hf Hf Hf O O Hf O Hf O O O O O La O Nb O La O O O O O Nb O O O O O O O Nb O Nb O O O Nb Nb", "tags": "01010100010011000111100111110000001010000111001100110011100000001111001121211112211112222111111121111222212212222111221122211112121121122122112111111111111111111111111111", "positions_angstrom": [[1.491, 1.993, 8.914], [1.862, 3.939, 10.404], [9.067, 2.102, 5.408], [4.925, 8.647, 11.924], [9.126, 8.83, 7.566], [8.103, -0.043, 16.142], [10.117, 4.784, 8.29], [3.852, 3.66, 6.577], [1.049, 8.034, 7.633], [4.952, 8.425, 10.322], [8.272, 7.332, 5.566], [5.706, 0.946, 8.135], [7.264, 2.182, 9.847], [0.217, 10.173, 9.151], [5.2, 6.271, 7.192], [8.322, 10.027, 5.371], [3.523, 3.583, 8.137], [0.739, 0.955, 10.004], [0.306, 3.633, 10.72], [0.022, 4.138, 12.246], [8.73, 8.944, 11.827], [2.605, 4.09, 5.665], [10.39, 8.672, 8.568], [10.192, 2.148, 10.526], [9.072, 6.338, 11.877], [7.301, 2.347, 11.47], [7.562, 10.029, 11.502], [9.028, 4.844, 12.518], [1.323, 4.971, 6.039], [8.034, 4.657, 5.762], [4.728, 7.453, 6.186], [4.507, 6.543, 8.639], [7.152, 0.854, 8.886], [3.943, 8.838, 6.482], [2.509, 7.523, 10.153], [4.949, 4.838, 6.487], [9.972, 4.712, 9.859], [9.481, 3.463, 7.586], [6.614, 1.457, 5.689], [8.233, 0.871, 7.667], [0.058, 4.29, 5.3], [7.368, 10.091, 9.877], [3.034, 9.018, 14.884], [3.843, 7.858, 9.286], [1.112, 4.947, 7.668], [1.286, 8.006, 6.02], [1.413, 0.477, 11.376], [3.924, 2.465, 10.372], [4.82, 10.1, 6.055], [6.773, 6.34, 7.453], [7.979, 3.776, 11.885], [10.003, 7.732, 9.824], [9.26, 3.594, 5.969], [5.319, 1.043, 6.545], [2.737, 2.971, 9.396], [3.302, 8.89, 12.232], [4.388, 2.965, 11.858], [9.29, 6.03, 7.65], [9.034, 8.709, 5.941], [0.013, 8.662, 5.292], [8.076, 6.075, 6.569], [2.578, 8.879, 5.632], [1.52, 6.485, 5.542], [8.101, 0.973, 6.044], [6.117, 9.71, 12.201], [2.324, 7.577, 11.783], [9.746, 7.741, 11.417], [0.743, 8.003, 12.099], [3.565, 8.89, 8.061], [4.25, 2.17, 6.149], [5.815, 2.227, 12.101], [8.039, 0.991, 12.036], [6.959, 5.308, 23.83], [4.503, 6.731, 16.726], [4.247, 5.545, 23.93], [3.342, 8.665, 20.086], [2.558, 3.976, 20.747], [1.67, 1.889, 18.324], [6.85, 5.114, 17.371], [4.364, 1.643, 23.969], [8.271, 0.194, 23.972], [9.831, 1.69, 14.576], [7.262, 4.056, 20.634], [8.526, 8.617, 19.99], [9.776, 1.464, 17.67], [7.028, 7.236, 23.143], [1.465, 3.501, 22.361], [5.325, 7.258, 24.363], [0.045, 3.426, 23.949], [2.475, 10.334, 17.027], [7.043, -0.089, 20.21], [0.188, 3.379, 17.978], [1.784, 10.229, 20.301], [0.953, -0.078, 18.528], [8.289, 1.415, 21.691], [7.021, 1.777, 18.437], [9.621, 9.016, 23.765], [2.56, 6.935, 20.958], [3.68, 5.406, 20.118], [5.025, 9.042, 17.308], [8.562, 1.472, 19.733], [8.088, 7.994, 24.536], [8.374, 6.118, 21.999], [9.237, 5.045, 23.524], [5.754, 1.892, 22.536], [2.937, 1.832, 16.744], [2.778, 2.052, 22.888], [4.957, 5.332, 22.115], [0.432, 1.757, 21.84], [2.393, 4.958, 23.367], [3.042, -0.066, 24.129], [8.546, 8.949, 22.054], [6.449, 3.814, 22.382], [9.026, 4.965, 14.096], [3.395, 9.419, 21.908], [7.306, 8.937, 18.274], [10.32, 6.705, 24.009], [4.236, 8.872, 23.599], [6.215, 7.166, 17.93], [8.099, 5.44, 15.795], [4.694, 3.593, 24.444], [5.555, -0.047, 24.09], [8.082, 3.232, 23.428], [7.098, 2.792, 15.771], [10.138, 7.478, 19.835], [8.915, 5.26, 20.201], [4.867, 1.31, 17.4], [9.448, 1.737, 23.306], [4.762, 7.262, 19.459], [0.269, 0.288, 23.917], [7.643, 6.732, 19.437], [5.938, 3.219, 17.361], [6.891, 0.052, 22.464], [0.581, 6.978, 17.992], [10.285, 8.964, 17.445], [2.94, 7.286, 23.825], [1.75, 0.156, 22.396], [4.236, 3.455, 16.301], [1.357, 6.763, 22.618], [5.862, 8.707, 22.196], [4.562, 4.522, 18.474], [0.051, 5.06, 21.827], [0.899, 8.732, 22.732], [2.098, 8.462, 18.472], [1.63, 3.792, 14.126], [5.332, 7.367, 12.819], [8.928, 8.682, 16.085], [3.207, 2.75, 12.906], [1.325, 10.367, 13.586], [9.658, 10.299, 19.647], [7.366, 7.435, 16.037], [4.844, 4.554, 12.008], [9.551, 3.215, 19.713], [9.343, 3.741, 16.545], [3.208, 8.498, 16.564], [2.023, 6.94, 16.403], [2.078, 1.612, 15.011], [6.237, 5.376, 14.5], [2.372, 5.728, 18.526], [10.289, 5.249, 18.641], [1.762, 3.896, 16.624], [4.542, 10.271, 19.612], [3.35, 5.2, 16.903], [9.642, 6.68, 16.514], [8.728, 1.791, 15.966], [3.401, 5.255, 14.83], [9.884, 8.947, 14.614], [2.773, 6.296, 12.593], [5.896, -0.042, 18.462], [4.741, 5.696, 13.498]]}, "run_times": ["melt and quench of 2 cells with the learned potential PET-MAD, 64 runs (170 atoms): 2,543 to 5,488 s each on 4 vCPUs (AMD EPYC, Intel Xeon).", "r²SCAN relaxation, 128 runs (170 atoms): 110 to 845 s each on 16 vCPUs (AMD EPYC, Intel Xeon).", "HSE06 single point, 4 runs (170 atoms): 463 to 545 s each on 16 vCPUs (AMD EPYC)."]}